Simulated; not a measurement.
{"formula": "BiOI", "space_group": "P4/nmm", "property": "band gap under pressure", "method": {"name": "r²SCAN+rVV10, from cells of slightly less and more volume with the shape and atoms relaxed, at 0 K", "program": "dft", "known_error": "In our tests of r²SCAN on nine mostly stiff crystals without moments, the gap's dE/d ln V was on average 1.0 eV from the measured one and its dE/dP 7 meV per GPa, though a soft crystal's error per GPa can be many times that."}, "notes": ["Its molecules, chains or layers are only weakly bound to one another, so the modulus, and any slope per GPa, is rough.", "The slopes leave out spin–orbit coupling, which can change them.", "The remaining notes are on the crystal's structure and ground state.", "The gap in r²SCAN+rVV10 is typically 20 to 30% too narrow, by our tests.", "With spin–orbit coupling a gap in r²SCAN+rVV10 is usually too narrow, so it needn't be nearer the real one than the gap without."], "caution": "Some of these results are doubtful; see the notes after them.", "values": {"gap_slope_with_pressure_meV_per_GPa": 41.6, "gap_slope_with_log_volume_eV": -1.17, "least_direct_gap_slope_with_log_volume_eV": null, "hydrostatic_bulk_modulus_GPa": 28.2}, "structure": {"origin_choice": 2, "cell": {"a": 3.99, "c": 9.239}, "sites": [["Bi", "2c", 0.25, 0.25, 0.1319], ["O", "2a", 0.75, 0.25, 0], ["I", "2c", 0.25, 0.25, 0.6689]], "relaxed_in": "r²SCAN+rVV10", "starting_structure": "a measured one from the Crystallography Open Database"}, "ground_state": {"method": "r²SCAN+rVV10", "program": "dft", "energy_above_hull_meV_per_atom": 0, "band_gap_eV": 1.9, "band_gap_with_spin_orbit_eV": 1.48, "magnetic_order": "none"}, "notes_on_the_results": {"notes": ["With 2% less and more volume (steps of 0.02 in ln V), and the shape and atoms relaxed, the pressure changes by +0.63 and −0.50 GPa, which is a bulk modulus of 28.2 GPa. Each 1% of volume changes a by 0.09% and c by 0.81%.", "The r²SCAN+rVV10 gap changes by +24 meV when squeezed and by −23 meV when stretched, so dE/d ln V is −1.17 eV and dE/dP is 41.6 meV per GPa.", "The least direct gap changes by −7 meV when squeezed and by −3 meV when stretched. Those make no single slope. The squeezed side alone gives a dE/d ln V of 0.37 eV and the stretched side −0.15, and neither counts as a result."]}, "run_times": {"this_property": ["r²SCAN+rVV10 relaxation in a fixed cell, 5 runs (6 atoms, 256 k-points): from 8 s (1 step) to 19 s (4 steps) on 4 vCPUs (AMD EPYC), summing to 73 s.", "r²SCAN+rVV10 single point with band energies, 3 runs (6 atoms, 64 k-points, bands at 26 k-points): 7 to 9 s each on 4 vCPUs (AMD EPYC), summing to 24 s.", "Together these used 6.5 vCPU-minutes."]}}